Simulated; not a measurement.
{"formula": "BPO4", "space_group": "I-4", "property": "the electronic and static permittivities, Born charges and optical vibrations at Γ", "method": {"name": "the dielectric response, starting from the crystal as relaxed in r²SCAN+D4", "program": "our DFT code", "run_in": "r²SCAN+D4", "as_run": ["Our DFT code calculated the response to a field by perturbation theory in r²SCAN, and the vibrations at Γ from displacements in r²SCAN+D4, for the relaxed crystal."], "by_quantity": ["birefringence: r²SCAN, of the electrons alone, at long wavelengths; in size", "electronic permittivity: r²SCAN", "refractive index: r²SCAN, of the electrons alone, at long wavelengths"], "in_general": "Perturbation theory gives the electronic permittivity and, except in most magnets, the Born charges. Where it can't take the ground state's functional, another stands in. Harmonic vibrations give the ions' part. Against measurements, r²SCAN's electronic permittivity was typically 5% off (HSE06's 2%), at worst 31% high or 66% low, and the top frequency 3%. Across 120 crystals, r²SCAN's static permittivity was typically 4% off below 20, and 21% above. Our DFT code gives the electrons' response and force constants. A repeat uses VASP. Our own scripts take slopes where runs give only forces or Berry phases, impose symmetry and sum rules, find the modes, and apply Gonze and Lee's formulas."}, "notes": ["Our DFT code calculated the response to a field by perturbation theory in r²SCAN, and the vibrations at Γ from displacements in r²SCAN+D4, for the relaxed crystal."], "values": {"electronic_permittivity": "2.55 (in r²SCAN)", "static_permittivity": 4.8, "refractive_index": "1.596 (in r²SCAN)", "birefringence": "0.008 (in r²SCAN)", "lowest_optical_vibration_at_Γ_in_cm⁻¹": 245, "highest_vibration_at_Γ_without_the_longitudinal_shift_in_cm⁻¹": 1126, "highest_vibration_at_Γ_with_the_longitudinal_shift_in_cm⁻¹": 1276}, "structure": {"cell": {"a": 4.32, "c": 6.654}, "sites": [["B", "2a", 0, 0, 0], ["P", "2c", 0, 0.5, 0.25], ["O", "8g", 0.1426, 0.2412, 0.1231]], "relaxed_in": "r²SCAN+D4", "starting_structure": "a measured one from the Crystallography Open Database"}, "notes_on_the_results": {"notes": ["Electronic permittivity ε∞, with the ions held: 2.54 in the plane of a and b and 2.56 along c, with a mean of 2.55. Well below the gap and above the vibrations, the mean gives a refractive index of 1.596, and the birefringence is 0.008, with the higher index for a field along c.", "Born charges in e, as means over directions: B +2.77, P +3.76, O −1.63 (principal values −2.83, −1.10 and −0.97).", "Static permittivity, with the ions free and the cell held: 4.61 in the plane of a and b and 5.11 along c, with a mean of 4.78. Of the 2.23 that the ions add to the mean, 0.47 comes from the vibration at 932 cm⁻¹ (kinetic energy 75% B and 17% O), 0.41 from that at 620 cm⁻¹ (55% O, 30% P and 14% B) and 0.41 from that at 1077 cm⁻¹ (68% O and 32% P). The lowest vibration that adds 0.1 or more is at 540 cm⁻¹ (68% O and 29% P), and adds 0.37. The polar vibrations' mean frequency, weighted by what each adds and taken over inverse squares, is 751 cm⁻¹. That leaves out those under 540 cm⁻¹, which together add only 0.08.", "Optical vibrations at Γ, without the longitudinal shift, in cm⁻¹: 245* (×2), 461, 494, 540*, 607*, 620* (×2), 920*, 932* (×2), 1054*, 1077* (×2), 1126. Those marked * are infrared-active. The lowest one's kinetic energy is 98% O, and the highest one's 100% O. With the field that a long polar wave brings, the highest frequency in any direction is 1276 cm⁻¹, and that vibration's kinetic energy is 56% O, 25% P and 19% B."]}, "run_times": {"this_calculation": ["Our DFT code, r²SCAN+D4 finite-difference Γ-point phonons with their ground state (6 atoms, 144 k-points): 37 s on 4 vCPUs (AMD EPYC).", "Our DFT code, r²SCAN DFPT permittivity and Born charges with their ground state (6 atoms, 144 k-points): 20 s on 4 vCPUs (AMD EPYC).", "Together these used 3.8 vCPU-minutes."]}}